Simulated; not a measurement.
{"formula": "Sn3SeS3", "space_group": "P2_1/m", "property": "electric field gradients and quadrupole couplings", "method": {"name": "r²SCAN+rVV10", "program": "dft", "known_error": "In our tests on 74 crystals, 83 quadrupole couplings of various elements lay typically 10% from the measured ones, and within 25% four times in five, though small ones can be far off."}, "notes": ["The gradients are for atoms at rest. Vzz is the tensor's principal value of largest size. A coupling is the size of eQVzz/h, for the isotope's tabulated quadrupole moment Q (Stone, IAEA, INDC(NDS)-0833, 2021). A site's number counts its element's sites in the structure's order.", "Spin–orbit coupling is left out, which can move the gradients at and beside Sn. In our tests it moved some heavy elements' by next to nothing, and Bi's in Bi₂Se₃ by over half."], "caution": "Some of these results are doubtful; see the notes after them.", "values": {"sites": {"Sn1": {"Vzz_1e21_V_per_m2": -11.2, "asymmetry": 0.36}, "Sn2": {"Vzz_1e21_V_per_m2": -3.48, "asymmetry": 0.88}, "Sn3": {"Vzz_1e21_V_per_m2": 22.6, "asymmetry": 0.63}, "Se": {"Vzz_1e21_V_per_m2": 13.2, "asymmetry": 0.79}, "S1": {"Vzz_1e21_V_per_m2": -10.2, "asymmetry": 0.24, "Vzz_axis": "along c", "isotope": "33S", "quadrupole_coupling_size_MHz": 17.2, "highest_NQR_line_MHz": 8.67}, "S2": {"Vzz_1e21_V_per_m2": -6.93, "asymmetry": 0.59, "Vzz_axis": "at 65° to its shortest bond (to Sn)", "isotope": "33S", "quadrupole_coupling_size_MHz": 11.6, "highest_NQR_line_MHz": 6.14}, "S3": {"Vzz_1e21_V_per_m2": 4.65, "asymmetry": 0.71, "Vzz_axis": "towards a neighbouring Sn", "isotope": "33S", "quadrupole_coupling_size_MHz": 7.81, "highest_NQR_line_MHz": 4.22}}}, "structure": {"cell": {"a": 9.142, "b": 3.786, "c": 10.773, "beta": 101.72}, "sites": [["Sn", "2e", 0.0626, 0.25, 0.139], ["Sn", "2e", 0.6537, 0.25, 0.6153], ["Sn", "2e", 0.6344, 0.25, 0.1332], ["Se", "2e", 0.7164, 0.25, 0.8657], ["S", "2e", 0.1806, 0.25, 0.7977], ["S", "2e", 0.1585, 0.25, 0.3907], ["S", "2e", 0.5499, 0.25, 0.3775]], "relaxed_in": "r²SCAN+rVV10", "starting_structure": "a calculated one from the Alexandria database"}, "ground_state": {"method": "r²SCAN+rVV10", "program": "dft", "energy_above_hull_meV_per_atom": 84, "magnetic_order": "none"}, "notes_on_the_results": {"notes": ["By Löwdin's projections, S1's p orbital along the axis of Vzz holds 1.76 electrons, and the two across it 1.44 each on average; S2's p orbital along the axis of Vzz holds 1.65 electrons, and the two across it 1.44 each on average; S3's p orbital along the axis of Vzz holds 1.44 electrons, and the two across it 1.56 each on average. These counts move charge from anions to cations, so they compare only between sites with like neighbours, and to about 0.03 electron. In our tests such counts followed large changes of a gradient, but not always those of about 10%.", "At Sn1, Sn2, Sn3 and Se, a coarser mesh of k-points may change the gradient by up to a quarter, or by 0.04 × 10²¹ V/m² where it is small.", "Where the asymmetry is near 1, Vzz's sign and axis say little.", "The remaining notes are on the crystal's structure and ground state.", "The crystal's relaxation moved far from the starting structure.", "The ground state's bands, in r²SCAN+rVV10, touch or overlap only slightly, and that functional can close a real gap."]}, "run_times": {"this_property": ["r²SCAN+rVV10 single point with electric field gradients, 2 runs (14 atoms): 16 s (240 k-points) and 25 s (504 k-points) on 16 vCPUs (AMD EPYC).", "r²SCAN+rVV10 single point (14 atoms, 240 k-points): 23 s on 16 vCPUs (AMD EPYC).", "Together these used 17 vCPU-minutes."]}}